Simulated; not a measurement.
{"formula": "NdNi2Sn2", "space_group": "P4/nmm", "property": "relaxed structure and formation energy", "method": {"name": "r²SCAN", "program": "our DFT code", "known_error": "On compounds of trivalent lanthanides with 4f in the core in our tests, it missed measured volumes by 1.5% and five formation enthalpies by 0.1 eV per atom on average. Its competing phases and elements may have used one too. Put on one zero, their energies agreed within 0.13 meV per atom in nine of ten, but about one magnetic run in fifty ended in another state."}, "notes": ["A learned potential took the relaxation's first steps, and DFT finished it. No distortion of lower symmetry was looked for, except any that an order of spins or orbitals brings, so the crystal may be unstable against one.", "The values with spin–orbit coupling rest on a further run, with no atom moved. All the others leave it out. The coupling's change in the states at the Fermi level is from a coarse mesh of k-points, which in our tests left it up to 0.06 per eV per atom off.", "The hull is built from a list of measured and predicted phases of these elements, in the same method. Most of those were relaxed by a learned potential and then loosely by DFT, which in a few left the potential's cell as it was.", "The states at the Fermi level are averaged over about 0.1 eV.", "A label such as Ni1 counts that element's sites, in the structure's order.", "The formation energy is relative to double hcp Nd, ferromagnetic fcc Ni and grey Sn.", "Nd is calculated as trivalent, with its 4f electrons held in the core, so their moment and levels are left out. Its PAW file is pslibrary's, regenerated with an added f projector that was set by agreement with VASP.", "Holding 4f in the core leaves false steps in formation energy from one lanthanide to the next. The energy above the hull mostly cancels these steps. r²SCAN puts grey tin, the reference for Sn, about 0.1 eV per atom too far below white tin, the metal (against the real difference in Mehl et al., arXiv:2010.07168). So a metal's formation energy can be about 0.1 eV too high for each Sn atom, as our fit to measured intermetallics also finds, with a wide scatter. That changes its energy above the hull only where elemental Sn is a competing phase. A frozen 4f shell overstates the lanthanides' contraction. In our r²SCAN tests against measured cells, insulators' volumes were typically 2% too large with Pr or Nd and 1 to 2% too small with Dy to Tm, against 0.5% too large with Y, La or Lu.", "Its values with spin–orbit coupling are our DFT code's without it, plus the changes that VASP finds in r²SCAN, since our DFT code can't add it with our PAW files that hold 4f electrons in the core."], "caution": "Some of these results are doubtful; see the notes after them.", "structure": {"origin_choice": 2, "cell": {"a": 4.417, "c": 10.113}, "sites": [["Nd", "2c", 0.25, 0.25, 0.2386], ["Ni", "2a", 0.75, 0.25, 0], ["Ni", "2c", 0.25, 0.25, 0.627], ["Sn", "2b", 0.75, 0.25, 0.5], ["Sn", "2c", 0.25, 0.25, 0.8749]], "relaxed_in": "r²SCAN", "before_relaxation": {"source": "a calculated one from the Materials Project", "space_group": "P4/nmm", "origin_choice": 2, "cell": {"a": 4.398, "c": 10.202}, "sites": [["Nd", "2c", 0.25, 0.25, 0.24], ["Ni", "2a", 0.75, 0.25, 0], ["Ni", "2c", 0.25, 0.25, 0.6286], ["Sn", "2b", 0.75, 0.25, 0.5], ["Sn", "2c", 0.25, 0.25, 0.8744]]}}, "values": {"formation_energy_eV_per_atom": -0.549, "energy_above_hull_meV_per_atom": 0, "band_gap_eV": 0.0, "states_at_fermi_level_per_eV_per_atom": 0.57, "unenhanced_sommerfeld_coefficient_mJ_per_K2_per_mol_of_atoms": 1.34, "density_g_per_cm3": 8.4, "volume_Å3_per_atom": 19.73, "magnetic_order_without_4f_moments": "none", "formation_energy_with_spin_orbit_eV_per_atom": -0.546, "band_gap_with_spin_orbit_eV": 0.0, "states_at_fermi_level_with_spin_orbit_per_eV_per_atom": 0.57, "dimensions_of_bonding": 3, "is_polar": false, "nearest_neighbours_Å": {"Ni–Sn": 2.51, "Nd–Ni": 3.27}, "neighbours": {"Nd": "8 Ni (4 at 3.27 and 4 at 3.41 Å) and 8 Sn (4 at 3.33 and 4 at 3.44 Å) [1 more Sn at 3.68 Å]", "Ni1": "4 Sn at 2.54 Å, 4 Ni at 3.12 Å and 4 Nd at 3.27 Å", "Ni2": "5 Sn (1 at 2.51 and 4 at 2.55 Å) and 4 Nd at 3.41 Å", "Sn1": "4 Ni at 2.55 Å, 4 Sn at 3.12 Å and 4 Nd at 3.44 Å [distorted cuboctahedron]", "Sn2": "5 Ni (1 at 2.51 and 4 at 2.54 Å) and 4 Nd at 3.33 Å [1 more Nd at 3.68 Å]"}, "lowest_mixture_of_other_formulas": [{"formula": "NdNiSn2", "space_group": "Cmcm", "share_of_atoms": 0.533, "formation_energy_eV_per_atom": -0.639, "structure_is_by_analogy": true}, {"formula": "NdNi4Sn2", "space_group": "I4/mcm", "share_of_atoms": 0.467, "formation_energy_eV_per_atom": -0.389, "structure_is_from": "the Materials Project"}], "energy_above_that_mixture_meV_per_atom": -26}, "measured": ["Measured on NdNi2Sn2 (I4/mmm): volume 19.69 Å³/atom (diffraction)."], "notes_on_the_results": {"notes": ["Learned potentials relaxed some other structures of this formula and put them higher, and DFT didn't calculate them, so one may still be lower. The nearest is in space group I4/mmm, and is estimated to lie about 45 meV per atom higher.", "The relaxed crystal is itself among the listed phases, one from the Materials Project, and the Materials Project or the COD lists a sample in its space group.", "No lower state came from starting with parallel or opposed spins."]}, "run_times": {"relaxation_and_ground_state": ["The learned potential PET-OMat, first guess at the structure, which DFT may not use (10 atoms): 10 s on 4 vCPUs (AMD EPYC).", "Our DFT code, r²SCAN single point, 9 runs (10 atoms): from 9 s (192 k-points, light settings) to 33 s (75 k-points, spin-polarised) on 4 vCPUs, summing to 3.0 min.", "Our DFT code, r²SCAN single point, 3 runs (20 atoms, spin-polarised, light settings): from 21 s (98 k-points) to 22 s (96 k-points) on 16 vCPUs (AMD EPYC), summing to 64 s.", "Our DFT code, r²SCAN relaxation (10 atoms, 196 k-points, 4 steps): 10 s on 16 vCPUs (AMD EPYC).", "Our DFT code, r²SCAN single point with band energies (10 atoms, 256 k-points, bands at 115 k-points): 9 s on 16 vCPUs (AMD EPYC)."]}}